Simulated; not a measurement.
{"molecule": "TiMe2", "what": "How dimethyltitanium ionises, takes up an electron and breaks into ions, in the gas", "formula": "C2H6Ti", "ligands": {"Me": "methyl"}, "about": "Each species is calculated as one molecule in vacuum, in its lowest form found. Molecules are chosen to fill series, and some have never been made.", "series": ["The ions of MMe2, in the gas", "The ions of TiMeX, in the gas", "The ions of TiX2, in the gas", "The ions of TiCpₙMe2, in the gas", "The ions of TiCp₂₋ₙMeₙ, in the gas", "The ions of TiMeₙ, in the gas", "The ions of TiMe₂₋ₙFₙ, in the gas", "The ions of TiMe₂₋ₙClₙ, in the gas", "Ions by the loss of Me from MMe2, in the gas", "Ions by the loss of Me from TiMeX, in the gas", "Ions by the loss of X from TiMeX, in the gas", "Ions by the loss of X from TiX2, in the gas", "Ions by the loss of Me from TiCpₙMe2, in the gas", "Ions by the loss of Me from TiMeₙ, in the gas"], "method": {"program": "PySCF 2.15.1, with density fitting. Our own code converges most of its orbitals, by direct minimisation, moves the atoms, and does some of its sums in a faster order.", "structures": "Relaxed in ωB97X-D3(BJ) and def2-TZVP (def2-SVP on C and H past 12 atoms), with core potentials beyond Kr, and with diffuse s and p functions for an anion. Differences of its forces gave the harmonic vibrations. Hirshfeld's charges and spins rest on spherical, spin-restricted Hartree–Fock atoms in their ground configurations, with fractional fillings.", "search": "A neutral's shapes, conformers and spins were searched with the learned potential OrbMol-v2, and then with DFT. Each ion was relaxed in its likely spins, first in def2-SVP, from the neutral's structure, from forms that the potential proposed and, with up to 8 atoms, from stretched and bent ones. It's the lowest form that any start reached, even if its bonds changed. Other isomers weren't searched for, and may lie lower.", "energies": "Differences of single points on those structures, with all electrons and scalar relativity (X2C), in x2c-TZVPPall with diffuse s, p and d functions (on H, x2c-TZVPall with a diffuse s). Each electronic state is the lowest found in ωB97X-D3(BJ), and the other methods start from it. Open shells are unrestricted, and so is a singlet where that was found to lower it. The main method is ωB97M-V, whose VV10 term is added after convergence, and B2GP-PLYP is a double hybrid. Each species has the spin that is lowest in ωB97M-V, unless all three other functionals put another lower. PBE0, and r²SCAN more so, tend to spread a hole or an extra electron too widely, which makes such ions too stable. An anion counts only if it holds its electron, in ωB97M-V and at its own structure, since the energy of one that doesn't depends on the basis.", "CCSD(T)": "On BHandHLYP's determinant of the same state, in x2c-QZVPPall with diffuse s to f functions (on H, x2c-TZVPPall with diffuse s and p). The empty orbitals are cut to the natural ones with fillings over about 10⁻⁴, and MP2 adds the rest. The valence is correlated, with the outer core of groups 1 to 12 and the filled d shell of groups 13 and 14. It isn't extrapolated to a complete basis.", "shared_terms": "Every method's value includes the same spin–orbit shift, from two-component X2C with Boettger's screening, in a split-valence basis, with 30% exact and 70% non-collinear Slater exchange, whose spin part is scaled where a transition metal's spin would otherwise change. In tests that scaling itself lowered a state by up to 0.14 eV (2% of an ionisation energy), and which states had it isn't recorded. The shift can also miss much of a degenerate level's lowering, which matters most in small radicals of heavy metals. Adiabatic values and thresholds are for 0 K, with the same unscaled zero-point energies. Vertical ones have none. An affinity is positive where the anion lies below the neutral.", "neutrals_whose_search_was_refined_in_PBE0-D3(BJ)_in_dft": ["TiMe2", "TiMe", "CH3"]}, "checks_against_measurements": ["On 24 measured vertical ionisation energies of transition metals' compounds (d⁰ and d¹⁰ halides and oxides, metallocenes and two carbonyls), ωB97M-V is off by a mean of 0.22 eV (2.3%), which passes the limit of 5% that was set beforehand, as do its trends. It had no case like this one, so this counts as unchecked.", "On 23 measured adiabatic ionisation energies of transition metals' compounds (small oxides, carbonyls, Cp compounds and three monofluorides), ωB97M-V is off by a mean of 0.22 eV (2.9%), which passes the limit of 5% that was set beforehand, as do its trends. It had no case like this one, so this counts as unchecked.", "On 36 measured adiabatic electron affinities of transition metals' compounds (mostly oxides and carbonyls, with only two halides), ωB97M-V is off by a mean of 0.20 eV (9.8%), which passes the limit of 12% that was set beforehand, as do its trends. It had no case like this one, so this counts as unchecked.", "On 14 measured vertical detachment energies (two thirds of them of metal halides' closed-shell anions), ωB97M-V is off by a mean of 0.13 eV (2.7%), but that is too few to judge. It gave no value for 1 more. Its mean signed error is -2.0%, and its largest is 0.22 eV. Its differences between related molecules are 17% off, and 5 of the 5 that are clearly not zero have the right sign. The other methods' mean errors are PBE0-D3(BJ) 11.1% on 14, r²SCAN-D4 15.0% on 14, B2GP-PLYP-D3(BJ) 5.4% on 14, CCSD(T) 1.2% on 14.", "On 16 measured thresholds of dissociative ionisation (of halomethanes, three hydrides and three carbonyls), ωB97M-V is off by a mean of 0.25 eV (2.1%), which passes the limit of 3% that was set beforehand, as do its trends. It had no case like this one, so this counts as unchecked.", "Vertical affinities and the other thresholds have no check of their own."], "check_of_the_search": "120 of these molecules, of up to 25 atoms, were drawn at random and calculated again from other starts, with twice the search. Of 63 main-group ones, 59 kept their ionisation energies and adiabatic affinity within 0.05 eV (about 0.5% of an ionisation energy), and in 1 a value changed by over 0.2 eV or only one search found the ion. Of 57 with a transition metal, 54 kept their ionisation energies and adiabatic affinity within 0.05 eV (about 0.5% of an ionisation energy), and in none a value changed by over 0.2 eV or only one search found the ion.", "check_in_a_second_code": "Psi4 1.11 repeated ωB97M-V's single points for 56 small molecules drawn at random, from its own first guess and with no search for the electronic state. Of 99 adiabatic ionisation energies and affinities, 88 agree within 0.02 eV (about 0.2% of an ionisation energy, or 1% of an affinity), and 9 differ by over 0.1 eV. In 8 of those Psi4's total energies are the higher, as they would be if it stopped in a higher state. The median difference is 0.3 meV. ", "doubts": ["Some of these results are doubtful; see the notes after them."], "ionisation": {"vertical_ionisation_energy": {"eV": {"ωB97M-V": 6.82, "PBE0-D3(BJ)": 6.84, "r²SCAN-D4": 6.86, "B2GP-PLYP-D3(BJ)": 6.86, "CCSD(T)": 6.88}, "agreement": "They agree on its sign, and span 0.06 eV (1% of ωB97M-V's).", "of_which_eV": {"spin–orbit": 0.0}}, "adiabatic_ionisation_energy": {"eV": {"ωB97M-V": 6.66, "PBE0-D3(BJ)": 6.68, "r²SCAN-D4": 6.7, "B2GP-PLYP-D3(BJ)": 6.7, "CCSD(T)": 6.72}, "agreement": "They agree on its sign, and span 0.06 eV (1% of ωB97M-V's).", "of_which_eV": {"zero-point": 0.02, "spin–orbit": 0.0}}, "the_ion's_relaxation_from_the_neutral's_structure_in_ωB97M-V_eV": -0.18, "the_orbital_that_is_emptied_in_ωB97M-V": {"percent_on": {"Ti 3d": 54, "Ti 4s": 38}, "rms_radius_Å": 1.5, "without_that_electron_it_is_a": "doublet"}}, "attachment": {"vertical_electron_affinity": {"eV": {"ωB97M-V": 0.45, "PBE0-D3(BJ)": 0.41, "r²SCAN-D4": 0.41, "B2GP-PLYP-D3(BJ)": 0.35, "CCSD(T)": 0.58}, "agreement": "They agree on its sign, and span 0.23 eV (51% of ωB97M-V's).", "of_which_eV": {"spin–orbit": 0.0}}, "adiabatic_electron_affinity": {"eV": {"ωB97M-V": 0.52, "PBE0-D3(BJ)": 0.46, "r²SCAN-D4": 0.45, "B2GP-PLYP-D3(BJ)": 0.41, "CCSD(T)": 0.64}, "agreement": "They agree on its sign, and span 0.23 eV (44% of ωB97M-V's).", "of_which_eV": {"zero-point": 0.04, "spin–orbit": 0.0}}, "anion's_vertical_detachment_energy": {"eV": {"ωB97M-V": 0.51, "PBE0-D3(BJ)": 0.46, "r²SCAN-D4": 0.46, "B2GP-PLYP-D3(BJ)": 0.4, "CCSD(T)": 0.63}, "agreement": "They agree on its sign, and span 0.23 eV (45% of ωB97M-V's).", "of_which_eV": {"spin–orbit": 0.0}}, "the_ion's_relaxation_from_the_neutral's_structure_in_ωB97M-V_eV": -0.02, "the_extra_electron's_orbital_in_the_relaxed_anion_in_ωB97M-V": {"percent_on": {"Ti 4s": 49, "Ti 3d": 20, "beyond the free atoms' filled and partly filled shells": 26}, "rms_radius_Å": 2.9, "without_that_electron_it_is_a": "triplet"}}, "breaking": {"a_threshold_is": "The least energy that an electron has to bring, for two parts at rest in their lowest forms. An ion can appear later than that, since no barrier or rate of breaking is calculated, and attachment happens only at the molecule's resonances, which aren't calculated either. A negative threshold means that the step gives out energy. To break a bond into neutrals or an ion pair, an electron usually has to excite the molecule first, which can take several eV more than the energy given. Only the breaks that are listed were calculated, and another, such as one within a ligand or the loss of H2 or HX, may need less.", "breaks": [{"parts": [{"species": "TiMe", "name": "methyltitanium", "spins": {"TiMe": "quartet", "TiMe⁺": "triplet", "TiMe⁻": "triplet"}, "in_ωB97M-V_eV": {"adiabatic ionisation energy": 6.26, "adiabatic electron affinity": 0.74}}, {"species": "CH3", "name": "methyl radical", "spins": {"CH3": "doublet", "CH3⁺": "singlet", "CH3⁻": "singlet"}, "in_ωB97M-V_eV": {"adiabatic ionisation energy": 9.74, "adiabatic electron affinity": 0.05}}], "thresholds": [{"bond dissociation energy at 0 K": "TiMe2 → TiMe + CH3", "eV": {"ωB97M-V": 2.71, "PBE0-D3(BJ)": 2.6, "r²SCAN-D4": 2.54, "B2GP-PLYP-D3(BJ)": 2.66, "CCSD(T)": 2.81}, "agreement": "They agree on its sign, and span 0.27 eV (10% of ωB97M-V's).", "of_which_eV": {"zero-point": -0.11, "spin–orbit": 0.0}}, {"dissociative ionisation": "e⁻ + TiMe2 → TiMe⁺ + CH3 + 2 e⁻", "eV": {"ωB97M-V": 8.98, "PBE0-D3(BJ)": 9.05, "r²SCAN-D4": 9.13, "B2GP-PLYP-D3(BJ)": 8.97, "CCSD(T)": 9.19}, "agreement": "They agree on its sign, and span 0.22 eV (2% of ωB97M-V's).", "of_which_eV": {"zero-point": -0.1, "spin–orbit": 0.0}, "dissociation_energy_of_TiMe2⁺_into_these_in_ωB97M-V_eV": 2.32}, {"dissociative ionisation": "e⁻ + TiMe2 → TiMe + CH3⁺ + 2 e⁻", "eV": {"ωB97M-V": 12.45, "PBE0-D3(BJ)": 12.59, "r²SCAN-D4": 12.69, "B2GP-PLYP-D3(BJ)": 12.43, "CCSD(T)": 12.61}, "agreement": "They agree on its sign, and span 0.26 eV (2% of ωB97M-V's).", "of_which_eV": {"zero-point": -0.07, "spin–orbit": 0.0}, "dissociation_energy_of_TiMe2⁺_into_these_in_ωB97M-V_eV": 5.79}, {"dissociative attachment": "e⁻ + TiMe2 → TiMe⁻ + CH3", "eV": {"ωB97M-V": 1.97, "PBE0-D3(BJ)": 2.01, "r²SCAN-D4": 2.0, "B2GP-PLYP-D3(BJ)": 1.96, "CCSD(T)": 1.91}, "agreement": "They agree on its sign, and span 0.10 eV (5% of ωB97M-V's).", "of_which_eV": {"zero-point": -0.14, "spin–orbit": 0.0}, "dissociation_energy_of_TiMe2⁻_into_these_in_ωB97M-V_eV": 2.49}, {"dissociative attachment": "e⁻ + TiMe2 → TiMe + CH3⁻", "eV": {"ωB97M-V": 2.66, "PBE0-D3(BJ)": 2.67, "r²SCAN-D4": 2.67, "B2GP-PLYP-D3(BJ)": 2.71, "CCSD(T)": 2.75}, "agreement": "They agree on its sign, and span 0.09 eV (3% of ωB97M-V's).", "of_which_eV": {"zero-point": -0.14, "spin–orbit": 0.0}, "dissociation_energy_of_TiMe2⁻_into_these_in_ωB97M-V_eV": 3.18}, {"ion pair": "e⁻ + TiMe2 → TiMe⁺ + CH3⁻ + e⁻", "eV": {"ωB97M-V": 8.93, "PBE0-D3(BJ)": 9.12, "r²SCAN-D4": 9.26, "B2GP-PLYP-D3(BJ)": 9.02, "CCSD(T)": 9.14}, "agreement": "They agree on its sign, and span 0.33 eV (4% of ωB97M-V's).", "of_which_eV": {"zero-point": -0.13, "spin–orbit": 0.0}}]}], "notes": ["In ωB97M-V the lowest dissociative ionisation here is e⁻ + TiMe2 → TiMe⁺ + CH3 + 2 e⁻, at 8.98 eV. It's the lowest in the other methods too.", "In ωB97M-V the lowest dissociative attachment here is e⁻ + TiMe2 → TiMe⁻ + CH3, at 1.97 eV. It's the lowest in the other methods too."]}, "structures": [{"species": "TiMe2", "spin": "triplet", "⟨S²⟩_in_ωB97M-V": 2.01, "spins_relaxed": ["singlet", "triplet"], "electronic_energies_of_other_low_spins_over_this_one_eV": {"singlet": {"ωB97M-V": 0.32, "PBE0-D3(BJ)": 0.36, "r²SCAN-D4": 0.36, "B2GP-PLYP-D3(BJ)": 0.38, "note": "This is a mixture of spins (⟨S²⟩ is 0.97 in ωB97M-V), so the pure singlet's gap may differ much. It's probably about twice as large."}}, "in_ωB97X-D3(BJ)": {"parts": [{"part": "Ti", "count": 1, "Hirshfeld_charge_e": 0.48, "Hirshfeld_spin": 1.97}, {"part": "Me", "count": 2, "distances_Å": {"Ti–C": 2.114}, "Hirshfeld_charge_e": -0.24, "Hirshfeld_spin": 0.02}], "angles_degrees": {"C–Ti–C": [123]}, "zero_point_energy_eV": 1.826, "atoms_Å": "Ti 0.000 0.000 0.000; C 1.800 -1.005 -0.469; H 1.812 -2.038 -0.105; H 1.959 -1.034 -1.557; H 2.664 -0.488 -0.028; C -1.598 -0.900 1.051; H -1.817 -0.350 1.977; H -1.389 -1.940 1.325; H -2.516 -0.895 0.445"}}, {"species": "TiMe2⁺", "spin": "doublet", "⟨S²⟩_in_ωB97M-V": 0.76, "spins_relaxed": ["doublet", "quartet"], "starts_relaxed": {"by the learned potential": 18, "by DFT": 3}, "in_ωB97X-D3(BJ)": {"parts": [{"part": "Ti", "count": 1, "Hirshfeld_charge_e": 1.02, "Hirshfeld_spin": 1.04}, {"part": "Me", "count": 2, "distances_Å": {"Ti–C": 2.014}, "Hirshfeld_charge_e": -0.01, "Hirshfeld_spin": -0.02}], "angles_degrees": {"C–Ti–C": [116]}, "zero_point_energy_eV": 1.844, "atoms_Å": "Ti 0.000 0.000 0.000; C 1.674 -1.064 -0.347; H 1.562 -2.075 0.058; H 1.869 -1.129 -1.426; H 2.535 -0.579 0.133; C -1.441 -0.961 1.028; H -1.618 -0.455 1.987; H -1.137 -1.995 1.220; H -2.380 -0.963 0.458"}}, {"species": "TiMe2⁻", "spin": "doublet", "⟨S²⟩_in_ωB97M-V": 1.05, "spins_relaxed": ["doublet", "quartet"], "electronic_energies_of_other_low_spins_over_this_one_eV": {"quartet": {"ωB97M-V": 0.26, "PBE0-D3(BJ)": 0.14, "r²SCAN-D4": 0.17, "B2GP-PLYP-D3(BJ)": 0.17}}, "starts_relaxed": {"by the learned potential": 28, "by DFT": 4}, "in_ωB97X-D3(BJ)": {"parts": [{"part": "Ti", "count": 1, "Hirshfeld_charge_e": -0.19, "Hirshfeld_spin": 1.08}, {"part": "Me", "count": 2, "distances_Å": {"Ti–C": 2.156}, "Hirshfeld_charge_e": -0.4, "Hirshfeld_spin": -0.04}], "angles_degrees": {"C–Ti–C": [128]}, "zero_point_energy_eV": 1.784, "atoms_Å": "Ti 0.000 0.000 0.000; C 1.861 -0.962 -0.513; H 1.980 -2.009 -0.207; H 1.987 -0.913 -1.607; H 2.686 -0.383 -0.065; C -1.681 -0.843 1.055; H -1.876 -0.226 1.949; H -1.590 -1.887 1.381; H -2.571 -0.767 0.409"}}], "notes_on_the_results": {"doubts": ["In ωB97M-V, TiMe2⁻ is a mixture of spins (⟨S²⟩ is 1.05, against 0.75 for a pure doublet), and no energy is corrected for that.", "In ωB97M-V, TiMe2⁻ at the neutral's structure is a mixture of spins (⟨S²⟩ is 1.06, against 0.75 for a pure doublet), and no energy is corrected for that."]}, "run_times": ["ωB97X-D3(BJ) relaxations of a neutral species, with its vibrations, and its single points in four functionals and with spin–orbit coupling, and its ions at that structure, its Hartree–Fock orbitals and its dipole in small fields, in PySCF, 3 runs (4 to 9 atoms): 35 to 1,051 s each on 4 vCPUs (AMD EPYC).", "CCSD(T) in a quadruple-zeta basis, in PySCF, 3 runs (9 atoms): 143 to 863 s each on 8 vCPUs (AMD EPYC, Intel Xeon).", "search over the ions' shapes, conformers and spins, with the learned potential OrbMol-v2, 3 runs (4 to 9 atoms): 17 to 33 s each on 4 vCPUs (AMD EPYC, Intel Xeon).", "ωB97X-D3(BJ) relaxations of a cation, with its vibrations, and its single points in four functionals and with spin–orbit coupling, in PySCF, 3 runs (4 to 9 atoms): 17 to 339 s each on 4 vCPUs (AMD EPYC).", "ωB97X-D3(BJ) relaxations of an anion, with its vibrations, and its single points in four functionals and with spin–orbit coupling, in PySCF, 3 runs (4 to 9 atoms): 29 to 1,012 s each on 4 vCPUs (AMD EPYC, Intel Xeon).", "CCSD(T) in a quadruple-zeta basis, in PySCF, 6 runs (4 to 5 atoms): 9 to 231 s each on 4 vCPUs (AMD EPYC, Intel Xeon)."]}